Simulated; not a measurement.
{"formula": "Mn2OCl2", "space_group": "Fddd", "property": "refractive index and optical absorption", "method": {"name": "r²SCAN+U by independent particles, moved to HSE06's gap, without excitons, local fields, phonons or spin–orbit coupling", "program": "dft", "known_error": "We have no test on magnets, and in our tests on 54 other crystals with direct gaps over 1.2 eV, it missed the refractive index measured below the gap by 3% on average."}, "notes": ["In a magnet one shift for all transitions is crude, and those within an ion's own shell, which colour many such crystals, are missing.", "The onsets share the error of HSE06's gap. We have no test on such magnets, and in our tests on 44 magnetic insulators of 3d metals HSE06 missed the measured gap by 0.7 eV on average.", "Coordinates of k are in the reciprocal axes of the conventional cell.", "The remaining notes are on the crystal's structure and ground state.", "In our tests on five chlorides and bromides, the gap in r²SCAN with a U was up to 1.5 eV too narrow.", "r²SCAN+U can choose the wrong magnetic order, or give one to a crystal that really has none."], "values": {"refractive_index_at_long_wavelengths": 1.92, "electronic_permittivity": 3.69, "refractive_index_at_589_nm": 1.97, "refractive_index_at_589_nm_by_polarisation": {"along a": 1.96, "along b": 1.98, "along c": 1.96}, "birefringence_at_long_wavelengths": 0.02, "birefringence_at_589_nm": 0.019, "abbe_number": 29, "onset_of_direct_absorption_at_1_per_μm_eV": 4.06, "onset_above_band_gap_eV": 0.43, "onset_of_direct_absorption_at_10_per_μm_eV": 4.76, "direct_absorption_at_589_nm_per_μm": 0, "efficiency_of_an_ideal_solar_cell_0.5_μm_thick_by_direct_absorption_percent": 0.0}, "structure": {"origin_choice": 2, "cell": {"a": 6.385, "b": 10.309, "c": 11.116}, "sites": [["Mn", "16c", 0, 0, 0], ["O", "8a", 0.125, 0.125, 0.125], ["Cl", "16f", 0.125, 0.445, 0.125]], "relaxed_in": "r²SCAN+U (U = 1.7 eV on Mn)", "starting_structure": "a calculated one from the Alexandria database"}, "ground_state": {"method": "r²SCAN+U", "program": "dft", "energy_above_hull_meV_per_atom": 59, "magnetic_order": "antiferromagnetic"}, "notes_on_the_results": {"notes": ["Every transition is moved up by 0.76 eV, which makes the least direct gap 3.95 eV, as in HSE06. The band gap in HSE06 is 3.63 eV, and without phonons nothing is absorbed between the two.", "The transition across r²SCAN+U's least direct gap, at the zone-boundary point k = (0, 1, 0), is weak: its Kane energy 2|p|²/m is 0.68 eV, as a mean over polarisations (0.01 along a, 0.00 along b and 2.0 along c). The first transition at that point whose mean Kane energy is 1 eV or more lies 1.96 eV higher.", "Some polarisation reaches 1 per μm at 3.96 eV, and at 4.38 eV all of them do, a spread of 0.41 eV. By axis, it is first reached at 4.35 eV along a, 4.38 eV along b and 3.96 eV along c.", "Up to 11 eV, the mean ε₂, smoothed by 0.1 eV, has peaks of 4.0 at 7.2 eV and 4.2 at 9.3 eV."]}, "run_times": {"this_property": ["HSE06 single point with band energies (10 atoms, 45 k-points, bands at 2 k-points, spin-polarised): 40 s on 16 vCPUs (Intel Xeon).", "r²SCAN+U single point with independent-particle optics (10 atoms, 6×6×6 k-mesh, 107 bands, k·p interpolation between the k-points, spin-polarised): 46 s on 16 vCPUs (Intel Xeon).", "r²SCAN+U single point with independent-particle optics (10 atoms, 6×6×6 k-mesh, 1 k-point for the optics, 38 empty bands, spin-polarised): 26 s on 16 vCPUs (Intel Xeon).", "Together these used 30 vCPU-minutes."]}}